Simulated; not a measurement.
{"material": "CrGe on H-terminated diamond(001)", "family": "contacts to diamond", "design": {"semiconductor": "diamond", "face": "(001)", "contact": "CrGe", "termination": "H"}, "method": "Our DFT code. The contact is strained by up to 7% to fit the semiconductor's face, in up to eight orientations. For each, the learned potential PET-MAD searches where the two crystals end and how their outer atoms lie. Cells are ranked by its interface energy plus its energy for straining 1 nm of the contact. The lowest four, of those within 0.4 J/m² of the lowest, are relaxed in r²SCAN with PAW at 480 eV. Each alternates semiconductor and contact, with no vacuum and two interfaces, which are searched separately. Unless the face is polar, its barrier is the mean of the two. The electrostatic potential in the semiconductor's middle places the bulk's HSE06 band edges against r²SCAN's Fermi level, and the result is the mean over the cells. A cell's k-mesh is shifted to leave out the zone's centre and its other high-symmetry points, so that r²SCAN's narrow gap holds the Fermi level back less. VASP supplied the edges' small steps from the k-mesh to the true extrema, and the valence edge's rise by spin–orbit coupling.", "check_against_measurements": {"summary": "This method failed its comparison with measurements on such contacts. Against published hole barriers of 38 contacts on bare or terminated diamond, it was 0.62 eV off (root mean square), and 0.31 eV too high on average. The difference between two contacts or terminations was 0.66 eV off, which ties with the 0.67 eV of predicting none. Compounds and interface energies are unchecked. That comparison came before terminated faces were made to keep their order, and a rerun of most of those cases was no better. The calculated gap is 5.30 eV, against a measured 5.47 (as quoted by Baumann and Nemanich, Journal of Applied Physics 83, 2072, 1998). So these values are this method's, and aren't known to be a real contact's.", "properties": {}}, "no_result": "1 of its 1 cells gave no result, as their electrons didn't reach self-consistency, their distances or energies were impossible, or their runs were lost.", "run_times": ["structure search with the learned potential PET-MAD (118 atoms): 921 s on 16 vCPUs (AMD EPYC)."]}